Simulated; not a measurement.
{"formula": "BaC2", "space_group": "C2/c", "property": "Seebeck coefficient against doping and temperature", "of": {"carriers": "holes"}, "method": {"name": "Boltzmann equation at a constant relaxation time, on HSE06's bands with spin–orbit coupling, as our own script fitted them to its levels and r²SCAN's", "program": "The DFT code and BoltzTraP2 26.3.1", "known_error": "In our only tests with gaps over 1 eV in r²SCAN, on three oxides and TiCoSb, whose gaps reach 2.2 eV, it fell short of all 14 measured coefficients, typically by a third."}, "notes": ["BoltzTraP2 interpolated the bands from 431 k-points that symmetry leaves distinct, and misses further points near the edges by about 1 meV.", "Each mass is that of one parabolic band with as many holes and the same conductivity or Seebeck coefficient.", "The values without an axis are for grains of all orientations side by side. In so low a symmetry the axes are the conductivity's principal ones, which are found anew at each doping and temperature.", "While one sign of carrier conducts, the coefficient depends on how the relaxation time changes with energy, and not on its length. The second set of values has scattering in proportion to the density of states, which in doped crystals missed measurements by more, nearly always falling short, and sometimes had the wrong sign.", "Doping only moves the Fermi level in the static crystal's bands, which is crude at 10²¹ per cm³. Phonon drag and polarons are left out, and whether the crystal can be so doped or so heated isn't calculated.", "The remaining notes are on the crystal's structure and ground state.", "The gap in r²SCAN is typically 20 to 30% too narrow, by our tests."], "caution": "Some of these results are doubtful; see the notes after them.", "values": {"net_doping_per_cm3": [1e+18, 1e+19, 1e+20, 1e+21], "seebeck_coefficient_microvolt_per_K": {"300 K": [771, 573, 375, 182], "600 K": [833, 635, 436, 238], "900 K": [863, 665, 466, 268]}, "seebeck_coefficient_with_scattering_by_density_of_states_microvolt_per_K": {"300 K": [721, 523, 324, 126], "600 K": [792, 593, 395, 200], "900 K": [843, 645, 447, 252]}, "seebeck_coefficient_by_axis_microvolt_per_K": {"best conducting": {"300 K": [770, 571, 373, 177], "600 K": [837, 639, 441, 243], "900 K": [866, 668, 469, 271]}, "second": {"300 K": [768, 570, 373, 187], "600 K": [828, 630, 432, 234], "900 K": [860, 662, 464, 265]}, "third": {"300 K": [777, 578, 380, 182], "600 K": [833, 635, 437, 238], "900 K": [863, 665, 466, 268]}}, "conductivity_over_relaxation_time_1e18_per_ohm_m_s": {"300 K": [0.0079, 0.079, 0.79, 8.3], "600 K": [0.0069, 0.069, 0.69, 6.7], "900 K": [0.0056, 0.056, 0.56, 5.4]}, "conductivity_over_relaxation_time_by_axis_1e18_per_ohm_m_s": {"best conducting": {"300 K": [0.0089, 0.089, 0.9, 9.3], "600 K": [0.0076, 0.076, 0.76, 7.4], "900 K": [0.0063, 0.063, 0.63, 6.1]}, "second": {"300 K": [0.0085, 0.085, 0.85, 8.8], "600 K": [0.0075, 0.075, 0.75, 7.3], "900 K": [0.0061, 0.061, 0.6, 5.8]}, "third": {"300 K": [0.0062, 0.062, 0.63, 6.6], "600 K": [0.0055, 0.055, 0.55, 5.3], "900 K": [0.0045, 0.045, 0.45, 4.4]}}, "fermi_level_below_the_valence_band_top_eV": {"300 K": [-0.17, -0.11, -0.05, 0.03], "600 K": [-0.39, -0.27, -0.15, -0.02], "900 K": [-0.63, -0.45, -0.27, -0.09]}, "conductivity_mass_in_electron_masses": {"300 K": [3.6, 3.6, 3.6, 3.4], "600 K": [4.1, 4.1, 4.1, 4.2], "900 K": [5.0, 5.0, 5.0, 5.2]}, "seebeck_mass_in_electron_masses": {"300 K": [8.6, 8.6, 8.5, 8.2], "600 K": [6.9, 6.9, 6.9, 6.6], "900 K": [5.8, 5.8, 5.8, 5.6]}, "highest_power_factor_over_relaxation_time_1e10_W_per_m_K2_s": {"300 K": 27, "600 K": 38, "900 K": 39}, "doping_at_that_power_factor_per_cm3": {"300 K": 1e+21, "600 K": 1e+21, "900 K": 1e+21}, "seebeck_coefficient_at_that_power_factor_microvolt_per_K": {"300 K": 182, "600 K": 238, "900 K": 268}, "gap_of_these_bands_eV": 3.25}, "structure": {"cell": {"a": 7.572, "b": 4.78, "c": 8.185, "beta": 108.81}, "sites": [["Ba", "4e", 0, 0.1864, 0.25], ["C", "8f", 0.2323, 0.3495, 0.9472]], "relaxed_in": "r²SCAN", "starting_structure": "a calculated one from the Materials Project"}, "ground_state": {"method": "r²SCAN", "program": "dft", "energy_above_hull_meV_per_atom": 44, "magnetic_order": "none"}, "notes_on_the_results": {"notes": ["The bands are r²SCAN's, corrected by a fit to HSE06's own levels at 64 k-points. Near the edges the fit misses a point that is left out of it by about 5 meV, on average.", "The bands have a gap of 3.25 eV, against a gap of 2.33 eV in r²SCAN with spin–orbit coupling.", "Within 0.3 eV of their top, the valence bands have maxima at the zone-boundary point k = (0.5, 0.5, −0.5) (2 valleys), at a point near k = (0.99, 0.18, 0.01) (one valley, 0.07 eV lower), at a point near k = (0.11, 0.22, −0.21) (one valley, 0.07 eV lower), at the zone-boundary point k = (0.5, 0.5, 0) (2 valleys, 0.13 eV lower) and further off at other points. Here k is in the reciprocal axes of the conventional cell. Valleys with a barrier of under 15 meV between them count as one.", "The highest power factor is sought among the dopings of 10¹⁷ to 10²¹ per cm³ that give the coefficient the carriers' own sign, and leave the Fermi level within 0.5 eV of the gap. At 300, 600 and 900 K it is still rising at one of those limits."]}, "run_times": {"this_property": ["r²SCAN+SOC single point with band energies, 5 runs (6 atoms, 75 k-points): from 7 s (bands at 16 k-points) to 18 s (bands at 279 k-points) on 16 vCPUs (AMD EPYC), summing to 52 s.", "r²SCAN+SOC single point with band energies (6 atoms, 75 k-points, bands at 12 k-points): 12 s on 4 vCPUs (AMD EPYC).", "Gaussian-process model of a hybrid's correction to the bands, 3 runs: 1 to 2 s each on 4 vCPUs (AMD EPYC), summing to 5 s.", "HSE06+SOC single point with band energies, 2 runs (6 atoms, 42 k-points, light settings): 25 s (bands at 20 k-points) and 32 s (bands at 28 k-points) on 16 vCPUs (AMD EPYC).", "BoltzTraP2, band interpolation and Boltzmann transport (6 atoms, 8 bands, 431 irreducible k-points): 6 s on 4 vCPUs (AMD EPYC).", "BoltzTraP2, band interpolation and search for valleys (6 atoms, 8 bands, 431 irreducible k-points): 4 s on 4 vCPUs (AMD EPYC).", "Together these used 31 vCPU-minutes."]}}